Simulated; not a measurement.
{"formula": "Ge2WF8", "space_group": "P-1", "property": "relaxed structure and formation energy", "method": {"name": "r²SCAN+U+rVV10 (U = 3 eV on W)", "program": "dft", "known_error": "On oxides and halides with a U in our tests, it missed measured formation enthalpies by 0.03 eV per atom and volumes by 2% on average; but in 131 F-rich crystals, r²SCAN+rVV10, mostly without a U, made every volume smaller than the measured one, by 6% on average. Its competing phases and elements may have used any of our builds. Put on one zero, their energies agreed within 0.13 meV per atom in nine of ten, but about one magnetic run in fifty ended in another state."}, "notes": ["DFT took every step of the relaxation. No distortion of lower symmetry was looked for, except any that an order of spins or orbitals brings, so the crystal may be unstable against one.", "The values with spin–orbit coupling rest on a further run, with no atom moved and the spins started along c. All the others leave it out.", "The hull is built from a list of measured and predicted phases of these elements, in the same method. Most of those were relaxed by a learned potential and then loosely by DFT, which in a few left the potential's cell as it was.", "The energies of the metals with a U, and of O₂, F₂ and Cl₂, each have a shift that is fitted to measured formation enthalpies.", "In our tests on fluorides of Cr and Co, the method favoured the metal's higher valence by about 0.2 eV per metal atom, which bears on the energy above the hull.", "A label such as F1 counts that element's sites, in the structure's order.", "The formation energy is relative to diamond Ge, W's fitted energy and F₂'s fitted energy.", "Our list of phases has no other structure of this formula, so none was compared.", "Its gap is called direct or indirect in the zone of the magnetic cell, which is twice as large as the crystal's primitive cell and folds its bands.", "The formation energy isn't corrected for spin–orbit coupling.", "The magnetic orders were compared without spin–orbit coupling, which is strong on W, and can change which is lowest.", "r²SCAN+U+rVV10 can choose the wrong magnetic order, or give one to a crystal that really has none.", "With a U, an order of the d orbitals can distort a crystal far more than it really does."], "caution": "Some of these results are doubtful; see the notes after them.", "structure": {"cell": {"a": 4.687, "b": 5.586, "c": 7.011, "alpha": 107.67, "beta": 103.78, "gamma": 100.91}, "sites": [["Ge", "2i", 0.1662, 0.6741, 0.3876], ["W", "1a", 0, 0, 0], ["F", "2i", 0.0533, 0.634, 0.8652], ["F", "2i", 0.1185, 0.1458, 0.7975], ["F", "2i", 0.1784, 0.3698, 0.522], ["F", "2i", 0.413, 0.1309, 0.1877]], "relaxed_in": "r²SCAN+U+rVV10 (U = 3 eV on W)", "before_relaxation": {"source": "a calculated one from the Alexandria database", "space_group": "C2/m", "cell": {"a": 13.561, "b": 5.731, "c": 5.056, "beta": 101.46}, "sites": [["Ge", "4i", 0.3116, 0, 0.766], ["W", "2a", 0, 0, 0], ["F", "4i", 0.1081, 0, 0.7929], ["F", "4i", 0.2806, 0, 0.4002], ["F", "8j", 0.0738, 0.2616, 0.239]]}}, "values": {"formation_energy_eV_per_atom": -2.375, "energy_above_hull_meV_per_atom": 37, "band_gap_eV": 2.44, "gap_is_direct": false, "least_direct_gap_eV": 2.47, "density_g_per_cm3": 4.9, "volume_Å3_per_atom": 14.81, "magnetic_order": "antiferromagnetic", "kind_of_order_is_decided_in_this_method": false, "net_moment_μB_per_formula_unit": 0.0, "band_gap_with_spin_orbit_eV": 2.46, "dimensions_of_bonding": 2, "is_polar": false, "nearest_neighbours_Å": {"Ge–F": 1.87, "W–F": 1.92}, "neighbours": {"Ge": "4 F (2 at 1.87 to 1.94 and 2 at 2.18 to 2.23 Å, the nearest two 89° apart) [GeF₄, all to one side, with angles of 74 to 147°]", "W": "6 F (2 at 1.92, 2 at 1.97 and 2 at 2.07 Å) [WF₆ octahedron, angles 84 to 96°]", "F1": "1 Ge at 1.94 Å and 1 W at 2.07 Å (Ge–F–W 136°)", "F2": "1 W at 1.97 Å and 1 Ge at 2.23 Å (W–F–Ge 125°)", "F3": "2 Ge at 1.87 and 2.18 Å (106° apart)", "F4": "1 W at 1.92 Å"}, "shortest_distances_of_other_pairs_Å": {"Ge–Ge": 3.25, "Ge–W": 3.72}, "lowest_mixture_of_other_formulas": [{"formula": "Ge3F8", "space_group": "P2_1/c", "share_of_atoms": 0.625, "formation_energy_eV_per_atom": -2.404, "structure_is_from": "the Materials Project"}, {"formula": "WF3", "space_group": "R-3c", "share_of_atoms": 0.364, "formation_energy_eV_per_atom": -2.501, "structure_is_from": "our own calculations"}, {"formula": "Ge", "share_of_atoms": 0.011}], "energy_above_that_mixture_meV_per_atom": 37}, "notes_on_the_results": {"notes": ["The crystal's relaxation began in space group C2/m with 11 atoms in the primitive cell, and didn't keep that symmetry.", "Through its 4 F, Ge shares an edge with 1 Ge, and corners with 2 W. Through its 6 F, W shares corners with 4 Ge.", "The strongest bonds, judged by their lengths, form layers, and the shortest contact between those is F–F at 2.76 Å.", "The magnetic order is undecided, since the lowest states are too close to rank with confidence.", "The gap depends on the order: in r²SCAN+U+rVV10 and on the same k-points, another state, with a net moment of 2.0 μB per formula unit, has a gap that is 0.14 eV narrower.", "Occupations of the d shells' natural orbitals, out of 1 for each spin, with U = 3 eV on W: W, majority 0.98 × 2, 0.30, 0.24, 0.21 and minority 0.27, 0.23, 0.18, 0.14, 0.11.", "The electrons with a U may settle in several states, and this is the lowest that a search found in this cell. The orbitals with a U have less symmetry than the starting structure, and the atoms were free to follow.", "The gap in r²SCAN+U+rVV10 may be too narrow, but a U on Mo or W can also open a gap in a crystal that is really a metal."]}, "run_times": {"relaxation_and_ground_state": ["The learned potential PET-MAD, first guess at the structure, which DFT may not use (11 atoms): 12 s on 4 vCPUs (Intel Xeon).", "r²SCAN+U+rVV10 single point, 11 runs (11 atoms): from 6 s (60 k-points, light settings) to 19 s (48 k-points, spin-polarised) on 4 vCPUs (AMD EPYC), summing to 2.1 min.", "r²SCAN+U+rVV10 single point, 54 runs (spin-polarised): from 5 s (11 atoms, 72 k-points, light settings) to 21 s (22 atoms, 96 k-points, light settings) on 16 vCPUs (AMD EPYC), summing to 8.3 min.", "r²SCAN+U+rVV10 search for the lowest filling of the orbitals, 6 runs (spin-polarised, light settings): from 37 s (22 atoms, 8 k-points) to 2.1 min (11 atoms, 15 k-points) on 4 vCPUs (AMD EPYC), summing to 8.2 min.", "r²SCAN+U+rVV10 relaxation, 29 runs: from 9 s (11 atoms, 243 k-points, 2 steps) to 76 s (22 atoms, 3×3×3 k-mesh, spin-polarised, 25 steps) on 16 vCPUs (AMD EPYC), summing to 12 min.", "r²SCAN+U+rVV10 single point with band energies, 4 runs (22 atoms, spin-polarised): from 12 s (3×3×3 k-mesh, bands at 15 k-points) to 47 s (120 k-points, bands at 155 k-points) on 16 vCPUs (AMD EPYC), summing to 1.8 min.", "r²SCAN+U+rVV10+SOC single point with band energies (22 atoms, 3×3×3 k-mesh, bands at 15 k-points): 2.7 min on 16 vCPUs (AMD EPYC).", "Together these used 7.4 vCPU-hours."]}}